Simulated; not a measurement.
{"formula": "ScZr5P6", "space_group": "C2/m", "property": "plasma frequency and Fermi velocity", "method": {"name": "r²SCAN", "program": "The DFT code and BoltzTraP2 26.3.1", "known_error": "In our tests on 28 metals, its plasma frequencies missed the measured ones by 13% in the median and were mostly too high, most of all in the magnets Fe and FeSn, at 1.7 and 2.6 times the measured."}, "notes": ["BoltzTraP2 interpolated the bands from 5496 irreducible k-points. The sums over the Fermi surface are at 300 K, without spin–orbit coupling. The plasma frequency is Drude's, unscreened. All electrons are taken to have one mean free path λ, which isn't calculated. Correlations that make electrons heavier are left out."], "structure": {"cell": {"a": 6.481, "b": 11.227, "c": 6.48, "beta": 109.46}, "sites": [["Sc", "2a", 0, 0, 0], ["Zr", "2d", 0, 0.5, 0.5], ["Zr", "4g", 0, 0.3333, 0], ["Zr", "4h", 0, 0.1657, 0.5], ["P", "4i", 0.249, 0, 0.7522], ["P", "8j", 0.2492, 0.1659, 0.2499]], "relaxed_in": "r²SCAN", "starting_structure": "a calculated one from the Alexandria database"}, "values": {"plasma_frequency_eV": 5.06, "rms_fermi_velocity_1e5_m_per_s": 6.63, "resistivity_times_mean_free_path_1e-16_ohm_m2": 13.6, "lowest_plasma_frequency_eV": 4.53, "highest_plasma_frequency_eV": 5.33, "resistivity_times_mean_free_path_along_best_axis_1e-16_ohm_m2": 12.2, "resistivity_times_mean_free_path_along_worst_axis_1e-16_ohm_m2": 16.5}, "ground_state": {"method": "r²SCAN", "program": "dft", "energy_above_hull_meV_per_atom": 28, "magnetic_order": "none"}, "notes_on_the_results": {"notes": ["The plasma frequency is 5.33 eV along [101], 5.27 along b and 4.53 along [10−1], with a root mean square of 5.06. On their own k-mesh, these sums have 0.41 states per eV and atom at the Fermi level.", "The resistivity times λ is 12.2 × 10⁻¹⁶ Ω m² along [101], 12.7 along b and 16.5 along [10−1], with a harmonic mean of 13.6."]}, "run_times": {"this_property": ["r²SCAN single point with band energies, 13 runs (12 atoms, 6×6×6 k-mesh): from 11 s (bands at 100 k-points) to 41 s (bands at 1,374 k-points) on 16 vCPUs (AMD EPYC), summing to 5.7 min.", "BoltzTraP2, band interpolation and Boltzmann transport, 4 runs (12 atoms, 6 bands): from 5 s (100 irreducible k-points) to 23 s (1,957 irreducible k-points) on 4 vCPUs (AMD EPYC), summing to 42 s.", "BoltzTraP2, band interpolation and Boltzmann transport (12 atoms, 6 bands, 5,496 irreducible k-points): 86 s on 32 vCPUs (AMD EPYC).", "Together these used 2.3 vCPU-hours."]}}